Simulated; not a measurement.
{"formula": "KCaScBr6", "space_group": "P-31c", "property": "spin–orbit splittings at the band edges", "method": {"name": "r²SCAN with spin–orbit coupling", "program": "dft", "known_error": "In our tests on 11 semiconductors with no atom heavier than tellurium, r²SCAN's split-off energies were typically 5% under the measured ones (in Carrier and Wei, arXiv:cond-mat/0403409), while its gaps are usually too narrow, and its spin splittings have had only one test against measurement (Sakano et al., arXiv:1205.3005)."}, "notes": ["The bands, and so the gap, were made self-consistent with spin–orbit coupling, with no atom moved.", "The crystal has an inversion, which with time reversal keeps every level twofold, so no band's spins are split.", "Coordinates of k are in the reciprocal axes of the conventional cell.", "The remaining notes are on the crystal's structure and ground state.", "The gap of a halide in r²SCAN+rVV10 is typically 25 to 35% too narrow, by our tests."], "values": {"r²SCAN_gap_without_the_coupling_eV": 3.82, "r²SCAN_gap_with_the_coupling_eV": 3.72, "valence_top_at": "Γ", "conduction_bottom_at": "near k = (0.44, 0.12, 0.46)", "valence_spin_splitting_meV": 0, "valence_spin_splitting_coefficient_α_eV_Å": 0, "conduction_spin_splitting_meV": 0, "conduction_spin_splitting_coefficient_α_eV_Å": 0}, "structure": {"cell": {"a": 7.189, "c": 13.555}, "sites": [["K", "2b", 0, 0, 0], ["Ca", "2c", "1/3", "2/3", 0.25], ["Sc", "2d", "2/3", "1/3", 0.25], ["Br", "12i", 0.0231, 0.38, 0.6348]], "relaxed_in": "r²SCAN+rVV10", "starting_structure": "a calculated one from the Alexandria database"}, "ground_state": {"method": "r²SCAN+rVV10", "program": "dft", "energy_above_hull_meV_per_atom": 17, "magnetic_order": "none"}, "notes_on_the_results": {"notes": ["Without the coupling, neither edge is a threefold level that lies clear of the other bands, so no split-off energy is given."]}, "run_times": {"this_property": ["r²SCAN single point, 2 runs (18 atoms): 14 s (32 k-points) and 21 s (75 k-points) on 4 vCPUs (AMD EPYC).", "r²SCAN single point with band energies, 2 runs (18 atoms, 32 k-points): 9 s (bands at 30 k-points) and 10 s (bands at 22 k-points) on 16 vCPUs (AMD EPYC).", "r²SCAN+SOC single point with band energies (18 atoms, 32 k-points, with a search for the band edges over many further k-points): 17 s on 16 vCPUs (AMD EPYC).", "Together these used 12 vCPU-minutes."]}}